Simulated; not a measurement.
{"formula": "Ba2ZnSbN", "space_group": "P2_1/m", "property": "refractive index and optical absorption", "method": {"name": "r²SCAN+rVV10 by independent particles, moved to HSE06's gap, without excitons, local fields, phonons or spin–orbit coupling", "program": "dft", "known_error": "In our tests on 54 crystals with direct gaps over 1.2 eV, it missed the refractive index measured below the gap by 3% on average, while Abbe numbers were about a quarter too high, and absorption near the edge was often only half the measured."}, "notes": ["If p, d or f levels of Sb form a band edge, spin–orbit coupling mixes them, which can brighten a weak or forbidden transition, though not one that parity forbids, and can shrink the spread between polarisations.", "The remaining notes are on the crystal's structure and ground state.", "Without spin–orbit coupling, a narrow gap in r²SCAN+rVV10 of a compound of Sb, Te, Hg or Tl can be too wide as well as too narrow."], "structure": {"cell": {"a": 7.335, "b": 4.35, "c": 9.362, "beta": 108.84}, "sites": [["Ba", "2e", 0.1893, 0.25, 0.3709], ["Ba", "2e", 0.201, 0.25, 0.9654], ["Zn", "2e", 0.5541, 0.25, 0.7582], ["Sb", "2e", 0.6644, 0.25, 0.3005], ["N", "2e", 0.8281, 0.25, 0.831]], "relaxed_in": "r²SCAN+rVV10", "starting_structure": "a calculated one from the Alexandria database"}, "values": {"refractive_index_at_long_wavelengths": 2.9, "electronic_permittivity": 8.41, "refractive_index_at_589_nm": 3.75, "refractive_index_at_589_nm_by_polarisation": {"at 18° from c": 3.31, "along b": 3.95, "at 37° from a": 3.99}, "birefringence_at_long_wavelengths": 0.526, "birefringence_at_589_nm": 0.68, "abbe_number": null, "onset_of_direct_absorption_at_1_per_μm_eV": 1.51, "onset_above_band_gap_eV": 0.53, "onset_of_direct_absorption_at_10_per_μm_eV": 2.0, "direct_absorption_at_589_nm_per_μm": 18, "efficiency_of_an_ideal_solar_cell_0.5_μm_thick_by_direct_absorption_percent": 18.9}, "ground_state": {"method": "r²SCAN+rVV10", "program": "dft", "energy_above_hull_meV_per_atom": 0, "magnetic_order": "none"}, "notes_on_the_results": {"notes": ["Every transition is moved up by 0.38 eV, which makes the least direct gap 1.16 eV, as in HSE06. The band gap in HSE06 is 0.98 eV, and without phonons nothing is absorbed between the two.", "The transition across r²SCAN+rVV10's least direct gap, at Γ, is forbidden or nearly so: its Kane energy 2|p|²/m is under 0.01 eV. The first transition at that point whose mean Kane energy is 1 eV or more lies 0.64 eV higher.", "Direct absorption that is under 1 per μm, but can still matter in a thick piece, begins at the least direct gap of 1.16 eV.", "Some polarisation reaches 1 per μm at 1.34 eV, and at 2.01 eV all of them do, a spread of 0.67 eV. The first polarisation lies along b and the last at 32° from c, 90° apart.", "Up to 8 eV, the mean ε₂, smoothed, has peaks of 9.1 at 2.7 eV, 8.9 at 3.2 eV and 8.1 at 4.5 eV.", "Light of 589 nm lies above the direct gap, so the index there is the real part of a complex one, which we haven't tested and which can change fast with the wavelength. The mean index doesn't rise from 656 nm to 486, where it is 3.67 and 3.64, so it has no Abbe number.", "Sunlight (AM1.5G) offers 49.4 mA/cm² above the band gap of 0.98 eV, of which a film 500 nm thick on a mirror, with no reflection at its front, absorbs 30.3 by direct transitions. With only the radiative loss of a perfect absorber with that gap, a film's efficiency would be 18.9%.", "The onsets share the error of HSE06's gap. In our tests on 27 semiconductors to which it gave under 1 eV, HSE06 missed the measured gap by 0.2 eV on average."]}, "run_times": {"this_property": ["HSE06 single point with band energies (10 atoms, 48 k-points, bands at 6 k-points): 25 s on 16 vCPUs (AMD EPYC).", "r²SCAN+rVV10 single point with independent-particle optics, 2 runs (10 atoms, 120 k-points): 42 s (1 k-point for the optics, 36 empty bands) and 23 min (71 empty bands) on 4 vCPUs (AMD EPYC).", "Together these used 1.7 vCPU-hours."]}}